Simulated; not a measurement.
{"formula": "Y3NiAlS7", "space_group": "P6_3", "property": "infrared spectrum", "method": {"name": "r²SCAN, from the harmonic vibrations at Γ and the Born charges, with those charges from Berry phases, and with the electronic permittivity in HSE06", "program": "dft", "known_error": "In our tests of r²SCAN on 200 measured infrared and Raman lines of 41 crystals, half of the frequencies were within 1.6% and nine in ten within 7%, soft ones worst, but no intensity was compared with a measurement; none of those tests was on a magnet."}, "notes": ["By symmetry, the optical modes are 12E2, seen in Raman spectra alone; 11A + 11E1, seen in both Raman and infrared spectra; and 12B, seen in neither.", "Only a few kinds of bond are examined in naming a mode's motion, so it may also stretch others.", "The lines are at their harmonic, transverse frequencies. Stability away from Γ wasn't calculated. Intensities are areas, averaged over directions and for a mole of the formula as it's written. A relative one has the largest as 100, and is null where symmetry forbids the line. Brackets give the direction of the field that is absorbed. Only the main shares of the kinetic energy are given.", "The remaining notes are on the crystal's structure and ground state.", "r²SCAN can choose the wrong magnetic order, or give one to a crystal that really has none."], "caution": "Some of these results are doubtful; see the notes after them.", "structure": {"cell": {"a": 9.578, "c": 6.148}, "sites": [["Y", "6c", 0.1545, 0.3769, 0], ["Ni", "2a", 0, 0, 0.3337], ["Al", "2b", "1/3", "2/3", 0.4258], ["S", "2b", "1/3", "2/3", 0.7883], ["S", "6c", 0.0907, 0.5694, 0.2717], ["S", "6c", 0.1003, 0.2314, 0.5945]], "relaxed_in": "r²SCAN", "starting_structure": "a calculated one from the Materials Project"}, "values": {"infrared_active_lines": 22, "strongest_line_cm-1": 217, "its_intensity_km_per_mol": 1285, "total_intensity_km_per_mol": 5971, "highest_polar_longitudinal_frequency_cm-1": 503, "lines": [{"frequency_cm-1": 62, "symmetry": "A (∥ c)", "relative_intensity": 0, "raman_active": true, "kinetic_energy": "Y 81%, S 18%"}, {"frequency_cm-1": 89, "symmetry": "E2", "relative_intensity": null, "raman_active": true, "kinetic_energy": "Y 77%, S 22%"}, {"frequency_cm-1": 92, "symmetry": "B", "relative_intensity": null, "raman_active": false, "kinetic_energy": "Y 90%"}, {"frequency_cm-1": 101, "symmetry": "A (∥ c)", "relative_intensity": 0, "raman_active": true, "kinetic_energy": "Ni 61%, S 25%"}, {"frequency_cm-1": 103, "symmetry": "E1 (⊥ c)", "relative_intensity": 0, "raman_active": true, "kinetic_energy": "Y 86%"}, {"frequency_cm-1": 112, "symmetry": "E2", "relative_intensity": null, "raman_active": true, "kinetic_energy": "Y 70%, S 21%"}, {"frequency_cm-1": 113, "symmetry": "B", "relative_intensity": null, "raman_active": false, "kinetic_energy": "Y 63%, S 22%"}, {"frequency_cm-1": 114, "symmetry": "E1 (⊥ c)", "relative_intensity": 10, "raman_active": true, "kinetic_energy": "Y 46%, Ni 38%, S 16%"}, {"frequency_cm-1": 122, "symmetry": "E2", "relative_intensity": null, "raman_active": true, "kinetic_energy": "Y 75%, S 20%"}, {"frequency_cm-1": 132, "symmetry": "E1 (⊥ c)", "relative_intensity": 3, "raman_active": true, "kinetic_energy": "S 39%, Y 35%"}, {"frequency_cm-1": 142, "symmetry": "E2", "relative_intensity": null, "raman_active": true, "kinetic_energy": "Ni 69%, S 24%"}, {"frequency_cm-1": 155, "symmetry": "B", "relative_intensity": null, "raman_active": false, "kinetic_energy": "Ni 58%, Y 25%, S 16%"}, {"frequency_cm-1": 156, "symmetry": "E2", "relative_intensity": null, "raman_active": true, "kinetic_energy": "S 49%, Al 28%, Y 20%"}, {"frequency_cm-1": 161, "symmetry": "E1 (⊥ c)", "relative_intensity": 40, "raman_active": true, "kinetic_energy": "S 43%, Y 42%"}, {"frequency_cm-1": 168, "symmetry": "B", "relative_intensity": null, "raman_active": false, "kinetic_energy": "Y 53%, S 32%"}, {"frequency_cm-1": 170, "symmetry": "A (∥ c)", "relative_intensity": 0, "raman_active": true, "kinetic_energy": "S 76%"}, {"frequency_cm-1": 179, "symmetry": "B", "relative_intensity": null, "raman_active": false, "kinetic_energy": "S 77%, Y 20%"}, {"frequency_cm-1": 189, "symmetry": "A (∥ c)", "relative_intensity": 64, "raman_active": true, "kinetic_energy": "Y 46%, S 45%"}, {"frequency_cm-1": 194, "symmetry": "A (∥ c)", "relative_intensity": 7, "raman_active": true, "kinetic_energy": "S 66%, Y 25%"}, {"frequency_cm-1": 198, "symmetry": "E2", "relative_intensity": null, "raman_active": true, "kinetic_energy": "S 78%, Ni 17%"}, {"frequency_cm-1": 208, "symmetry": "E1 (⊥ c)", "relative_intensity": 4, "raman_active": true, "kinetic_energy": "S 74%"}, {"frequency_cm-1": 213, "symmetry": "E2", "relative_intensity": null, "raman_active": true, "kinetic_energy": "S 76%, Y 20%"}, {"frequency_cm-1": 215, "symmetry": "A (∥ c)", "relative_intensity": 24, "raman_active": true, "kinetic_energy": "S 49%, Y 42%"}, {"frequency_cm-1": 217, "symmetry": "E1 (⊥ c)", "relative_intensity": 100, "raman_active": true, "kinetic_energy": "S 76%"}, {"frequency_cm-1": 228, "symmetry": "B", "relative_intensity": null, "raman_active": false, "kinetic_energy": "S 50%, Y 35%"}, {"frequency_cm-1": 234, "symmetry": "E1 (⊥ c)", "relative_intensity": 20, "raman_active": true, "kinetic_energy": "S 84%"}, {"frequency_cm-1": 235, "symmetry": "E2", "relative_intensity": null, "raman_active": true, "kinetic_energy": "S 94%"}, {"frequency_cm-1": 241, "symmetry": "A (∥ c)", "relative_intensity": 4, "raman_active": true, "kinetic_energy": "S 74%, Y 25%"}, {"frequency_cm-1": 246, "symmetry": "B", "relative_intensity": null, "raman_active": false, "kinetic_energy": "S 91%"}, {"frequency_cm-1": 248, "symmetry": "E1 (⊥ c)", "relative_intensity": 0, "raman_active": true, "kinetic_energy": "S 94%"}, {"frequency_cm-1": 253, "symmetry": "E2", "relative_intensity": null, "raman_active": true, "kinetic_energy": "S 87%"}, {"frequency_cm-1": 259, "symmetry": "B", "relative_intensity": null, "raman_active": false, "kinetic_energy": "S 85%"}, {"frequency_cm-1": 264, "symmetry": "E2", "relative_intensity": null, "raman_active": true, "kinetic_energy": "S 92%"}, {"frequency_cm-1": 271, "symmetry": "A (∥ c)", "relative_intensity": 6, "raman_active": true, "kinetic_energy": "S 79%, Al 19%"}, {"frequency_cm-1": 276, "symmetry": "E1 (⊥ c)", "relative_intensity": 69, "raman_active": true, "kinetic_energy": "S 86%"}, {"frequency_cm-1": 280, "symmetry": "B", "relative_intensity": null, "raman_active": false, "kinetic_energy": "S 88%"}, {"frequency_cm-1": 292, "symmetry": "E2", "relative_intensity": null, "raman_active": true, "kinetic_energy": "S 95%"}, {"frequency_cm-1": 296, "symmetry": "A (∥ c)", "relative_intensity": 16, "raman_active": true, "kinetic_energy": "S 91%"}, {"frequency_cm-1": 297, "symmetry": "E1 (⊥ c)", "relative_intensity": 0, "raman_active": true, "kinetic_energy": "S 92%"}, {"frequency_cm-1": 305, "symmetry": "B", "relative_intensity": null, "raman_active": false, "kinetic_energy": "S 94%"}, {"frequency_cm-1": 366, "symmetry": "A (∥ c)", "relative_intensity": 3, "raman_active": true, "kinetic_energy": "S 99%"}, {"frequency_cm-1": 370, "symmetry": "B", "relative_intensity": null, "raman_active": false, "kinetic_energy": "S 98%"}, {"frequency_cm-1": 446, "symmetry": "E1 (⊥ c)", "relative_intensity": 56, "raman_active": true, "kinetic_energy": "Al 56%, S 44%", "motion": "stretches Al–S"}, {"frequency_cm-1": 461, "symmetry": "E2", "relative_intensity": null, "raman_active": true, "kinetic_energy": "Al 56%, S 43%", "motion": "stretches Al–S"}, {"frequency_cm-1": 482, "symmetry": "A (∥ c)", "relative_intensity": 38, "raman_active": true, "kinetic_energy": "Al 60%, S 40%", "motion": "stretches Al–S"}, {"frequency_cm-1": 487, "symmetry": "B", "relative_intensity": null, "raman_active": false, "kinetic_energy": "Al 62%, S 38%", "motion": "stretches Al–S"}]}, "ground_state": {"method": "r²SCAN", "program": "dft", "energy_above_hull_meV_per_atom": 4, "magnetic_order": "antiferromagnetic"}, "notes_on_the_results": {"notes": ["The field's k-mesh was a little too coarse. So HSE06's response is corrected by half of the change that PBEsol+U shows from that mesh to a converged one, since HSE06's electronic permittivity changed by about that share in our tests. Uncorrected, the mean electronic permittivity is 6.21. In our tests HSE06's electronic permittivity was 5% below the measured one in MnO, and 7 to 25% below PBEsol+U's in four oxides.", "The Born charges, as means over directions and each element's atoms, are 4.01 for Y, 1.40 for Ni, 2.61 for Al and −2.29 for S. A line's dipole needn't follow from the mean Born charges, since their principal values run from 3.28 to 5.01 for Y, from 0.93 to 2.35 for Ni and from −2.83 to −1.70 for S.", "The remaining notes are on the crystal's structure and ground state.", "Without a U, the gap in r²SCAN of a compound with moments on an open d shell can be several times too narrow."]}, "run_times": {"this_property": ["r²SCAN finite-difference Γ-point phonons with their ground state (24 atoms, 45 k-points, spin-polarised): 31 min on 16 vCPUs (AMD EPYC).", "r²SCAN single point with Berry-phase polarisation, 25 runs (24 atoms, 45 k-points, spin-polarised): 1.7 to 3.5 min each on 16 vCPUs (AMD EPYC), summing to 62 min.", "HSE06 single point (24 atoms, 12 k-points, spin-polarised): 65 s on 16 vCPUs (AMD EPYC).", "HSE06 DFPT permittivity and Born charges with their ground state (24 atoms, 12 k-points, spin-polarised): 31 min on 32 vCPUs (AMD EPYC).", "PBEsol+U single point (24 atoms, 36 k-points, spin-polarised): 40 s on 4 vCPUs (AMD EPYC).", "PBEsol+U single point (24 atoms, 96 k-points, spin-polarised): 26 s on 16 vCPUs (AMD EPYC).", "PBEsol+U single point with band energies, 2 runs (24 atoms, 96 k-points, spin-polarised): 43 s (bands at 41 k-points) and 52 s (bands at 60 k-points) on 16 vCPUs (AMD EPYC).", "PBEsol+U DFPT permittivity and Born charges with their ground state, 2 runs (24 atoms, spin-polarised): 2.0 min (12 k-points) and 8.2 min (45 k-points, 96-point k-mesh for the field's response in a reduced basis) on 16 vCPUs (AMD EPYC).", "Together these used 45 vCPU-hours."]}}